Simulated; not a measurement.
{"formula": "BaAg3Te3", "space_group": "P6_3/m", "property": "plasma frequency and Fermi velocity", "method": {"name": "r²SCAN+rVV10", "program": "The DFT code and BoltzTraP2 26.3.1", "known_error": "In our tests on 28 metals, its plasma frequencies missed the measured ones by 13% in the median and were mostly too high, most of all in the magnets Fe and FeSn, at 1.7 and 2.6 times the measured."}, "notes": ["BoltzTraP2 interpolated the bands from 390 irreducible k-points. The sums over the Fermi surface are at 300 K, without spin–orbit coupling. The plasma frequency is Drude's, unscreened. All electrons are taken to have one mean free path λ, which isn't calculated. Correlations that make electrons heavier are left out."], "values": {"plasma_frequency_eV": 1.87, "rms_fermi_velocity_1e5_m_per_s": 2.69, "resistivity_times_mean_free_path_1e-16_ohm_m2": 39.6, "lowest_plasma_frequency_eV": 1.54, "highest_plasma_frequency_eV": 2.41, "resistivity_times_mean_free_path_along_best_axis_1e-16_ohm_m2": 24.2, "resistivity_times_mean_free_path_along_worst_axis_1e-16_ohm_m2": 58.2}, "structure": {"cell": {"a": 10.642, "c": 4.638}, "sites": [["Ag", "6h", 0.4301, 0.0428, 0.25], ["Ba", "2c", "1/3", "2/3", 0.25], ["Te", "6h", 0.3812, 0.2791, 0.25]], "relaxed_in": "r²SCAN+rVV10", "starting_structure": "a calculated one from the Alexandria database"}, "ground_state": {"method": "r²SCAN+rVV10", "program": "dft", "energy_above_hull_meV_per_atom": 103, "magnetic_order": "none"}, "notes_on_the_results": {"notes": ["The plasma frequency is 1.54 eV in the ab plane and 2.41 along c, with a root mean square of 1.87. On their own k-mesh, these sums have 0.60 states per eV and atom at the Fermi level.", "The resistivity times λ is 58.2 × 10⁻¹⁶ Ω m² in the ab plane and 24.2 along c, with a harmonic mean of 39.6."]}, "run_times": {"this_property": ["r²SCAN+rVV10 single point with band energies, 7 runs (14 atoms, 144 k-points): from 7 s (bands at 30 k-points) to 74 s (bands at 320 k-points) on 16 vCPUs, summing to 4.5 min.", "BoltzTraP2, band interpolation and Boltzmann transport, 4 runs (14 atoms, 7 bands): from 2 s (30 irreducible k-points) to 2 s (390 irreducible k-points) on 4 vCPUs (AMD EPYC), summing to 8 s.", "Together these used 72 vCPU-minutes."]}}